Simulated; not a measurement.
{"formula": "Pb(NH3)2F2", "space_group": "C2/m", "property": "relaxed structure and formation energy", "method": {"name": "r²SCAN+rVV10", "program": "dft", "known_error": "On molecular and organic crystals with hydrogen in our tests, none with a Hubbard U, it put 14 formation energies 0.1 eV per atom below their measured enthalpies, and made volumes 5% too small, on average. Its competing phases and elements may have used any of our builds. Put on one zero, their energies agreed within 0.13 meV per atom in nine of ten, but about one magnetic run in fifty ended in another state."}, "notes": ["A learned potential took the relaxation's first steps, and DFT finished it. No distortion of lower symmetry was looked for, except any that an order of spins or orbitals brings, so the crystal may be unstable against one.", "The values with spin–orbit coupling rest on a further run, with no atom moved. All the others leave it out. In our tests on four compounds of Pb, formation energies lay 0.12 eV per atom below measured enthalpies on average without the coupling, and 0.03 below with it.", "The hull is built from a list of measured and predicted phases of these elements, in the same method. Most of those were relaxed by a learned potential and then loosely by DFT, which in a few left the potential's cell as it was.", "Without spin–orbit coupling, which lowers free atoms of Tl, Pb, Bi and Po, the cohesive energy is too high.", "The formation energy leaves out zero-point energy, which matters with so much hydrogen, and in our tests those of compounds rich in N–H bonds lay 0.06 to 0.19 eV per atom below their measured enthalpies.", "A label such as H1 counts that element's sites, in the structure's order.", "The formation energy is relative to fcc Pb, N₂ molecules, H₂ molecules and F₂ molecules.", "Our list of phases has no other structure of this formula, so none was compared.", "Without spin–orbit coupling, the gap in r²SCAN+rVV10 of a halide of Tl or Pb is typically about 10% too narrow.", "With spin–orbit coupling a gap in r²SCAN+rVV10 is usually too narrow, so it needn't be nearer the real one than the gap without."], "values": {"formation_energy_eV_per_atom": -0.94, "energy_above_hull_meV_per_atom": 32, "cohesive_energy_eV_per_atom": 3.53, "band_gap_eV": 3.42, "gap_is_direct": false, "least_direct_gap_eV": 3.84, "density_g_per_cm3": 3.88, "volume_Å3_per_atom": 10.85, "magnetic_order": "none", "formation_energy_with_spin_orbit_eV_per_atom": -0.908, "band_gap_with_spin_orbit_eV": 3.15, "least_direct_gap_with_spin_orbit_eV": 3.58, "dimensions_of_bonding": 1, "is_polar": false, "nearest_neighbours_Å": {"N–H": 1.02, "H–F": 1.9, "Pb–F": 2.45}, "neighbours": {"Pb": "4 F at 2.45 Å and 2 N at 2.69 Å [PbF₄N₂ octahedron, angles 80 to 100°]", "N": "3 H at 1.02 Å and 1 Pb at 2.69 Å", "H1": "1 N at 1.02 Å, facing 1 N at 2.76 Å (N–H···N 168°, beyond van der Waals contact)", "H2": "1 N at 1.02 Å, facing 1 F at 1.90 Å (N–H···F 172°)", "F": "2 H at 1.90 Å (bonded to other atoms) and 2 Pb at 2.45 Å (Pb–F–Pb 100°)"}, "shortest_distances_of_other_pairs_Å": {"Pb–Pb": 3.75}, "lowest_mixture_of_other_formulas": [{"formula": "NH3", "space_group": "P2_13", "share_of_atoms": 0.727, "formation_energy_eV_per_atom": -0.365, "structure_is_from": "the Materials Project"}, {"formula": "PbF2", "space_group": "Pnma", "share_of_atoms": 0.273, "formation_energy_eV_per_atom": -2.591, "structure_is_from": "the Materials Project"}], "energy_above_that_mixture_meV_per_atom": 32}, "structure": {"cell": {"a": 8.75, "b": 7.473, "c": 3.755, "beta": 103.48}, "sites": [["Pb", "2a", 0, 0, 0], ["N", "4i", 0.3141, 0, 0.0881], ["H", "4i", 0.3328, 0, 0.831], ["H", "8j", 0.1286, 0.3905, 0.781], ["F", "4h", 0, 0.2116, 0.5]], "relaxed_in": "r²SCAN+rVV10", "before_relaxation": {"source": "a calculated one from the Alexandria database", "space_group": "C2/m", "cell": {"a": 9.106, "b": 7.739, "c": 3.854, "beta": 107.07}, "sites": [["Pb", "2a", 0, 0, 0], ["N", "4i", 0.311, 0, 0.1319], ["H", "4i", 0.321, 0, 0.8744], ["H", "8j", 0.1305, 0.3926, 0.7399], ["F", "4h", 0, 0.2046, 0.5]]}}, "notes_on_the_results": {"notes": ["Through its 2 N and 4 F, Pb shares edges with 2 Pb.", "The strongest bonds, judged by their lengths, form chains, and the shortest contact between those is H–F at 1.90 Å. Between atoms other than H it is N–F at 2.92 Å.", "No moments survive from a start with parallel spins.", "The band gap is indirect, from a point near k = (0.44, 0, 0.38) to the zone-boundary point k = (0.5, 0.5, 0). The least direct gap lies at the zone-boundary point k = (0.5, 0.5, 0). Here k is in the reciprocal axes of the conventional cell."]}, "run_times": {"relaxation_and_ground_state": ["The learned potential PET-MAD, first guess at the structure, which DFT may not use (11 atoms): 9 s on 4 vCPUs (AMD EPYC).", "r²SCAN+rVV10 single point, 2 runs (11 atoms): 7 s (60 k-points) and 11 s (75 k-points, spin-polarised) on 4 vCPUs (Intel Xeon).", "r²SCAN+rVV10 relaxation, 2 runs (11 atoms): 8 s (320 k-points, 2 steps) and 13 s (75 k-points, 12 steps) on 16 vCPUs (Intel Xeon).", "r²SCAN+rVV10 single point with band energies (11 atoms, 75 k-points, bands at 157 k-points): 4 s on 16 vCPUs (Intel Xeon).", "r²SCAN+rVV10 single point with band energies, 2 runs (11 atoms, 75 k-points): 9 s (bands at 30 k-points) and 10 s (bands at 48 k-points) on 4 vCPUs (Intel Xeon).", "r²SCAN+rVV10+SOC single point with band energies, 2 runs (11 atoms, 60 k-points): 5 s (bands at 12 k-points) and 10 s (with a search for the band edges over many further k-points) on 16 vCPUs (Intel Xeon).", "Together these used 14 vCPU-minutes."]}}